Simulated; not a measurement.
{"formula": "NiMn2O4", "space_group": "Fdd2", "property": "Bader charges", "method": {"name": "r²SCAN+U (U = 2.4 eV on Ni and 1.7 eV on Mn), with Bader's analysis of the density", "program": "our DFT code", "known_error": "In our tests on over 100 crystals, our DFT code's and VASP's mean charges of an element differed by 0.01 e in the median, and by about 0.3 e at most, in perchlorates, where our DFT code's match a calculation with all the electrons."}, "notes": ["A Bader charge is not an oxidation state: in a salt it's usually smaller, and in an alloy it also counts how the atoms share the space.", "Our own script averages the atoms' charges, and gives any maximum of the density on a bond between two like atoms of a non-metal or metalloid to those atoms.", "The remaining notes are on the crystal's structure and ground state.", "In our tests on oxides, the gap in r²SCAN with a U missed measured ones by 0.5 eV on average, and was about as often too wide as too narrow.", "r²SCAN+U can choose the wrong magnetic order, or give one to a crystal that really has none.", "With a U, an order of the d orbitals can distort a crystal far more than it really does."], "values": {"mean_charges_e": {"Ni": 1.35, "Mn": 1.8, "O": -1.24}, "mean_basin_volumes_Å3": {"Ni": 10.9, "Mn": 7.9, "O": 12.1}}, "structure": {"cell": {"a": 8.3, "b": 9.401, "c": 7.722}, "sites": [["Ni", "8a", 0, 0, 0], ["Mn", "16b", 0.1169, 0.127, 0.6083], ["O", "16b", 0.0999, 0.115, 0.3594], ["O", "16b", 0.1152, 0.3798, 0.1059]], "relaxed_in": "r²SCAN+U (U = 2.4 eV on Ni and 1.7 eV on Mn)", "starting_structure": "a calculated one from the Materials Project"}, "ground_state": {"method": "r²SCAN+U", "program": "our DFT code", "energy_above_hull_meV_per_atom": 68, "magnetic_order": "antiferromagnetic"}, "notes_on_the_results": {"notes": ["The remaining notes are on the crystal's structure and ground state.", "The crystal's relaxation began in space group I4_1/amd with 14 atoms in the primitive cell, and didn't keep that symmetry.", "The crystal lies 68 meV per atom above another structure of this formula, one built by analogy with a form of NiAl₂O₄, in space group P4_122."]}, "run_times": {"this_property": ["Our DFT code, r²SCAN+U single point with Bader charges (14 atoms, 256 k-points, spin-polarised): 40 s on 16 vCPUs (AMD EPYC)."]}}